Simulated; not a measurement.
{"formula": "Ca2Tl8Pb", "space_group": "P4/mmm", "property": "relaxed structure and formation energy", "method": {"name": "r²SCAN", "program": "our DFT code", "known_error": "On alloys and other crystals with few anions or none in our tests, it missed measured formation enthalpies by 0.05 eV per atom and volumes by 1.5% on average. Its competing phases and elements may have used any of our builds. Put on one zero, their energies agreed within 0.13 meV per atom in nine of ten, but about one magnetic run in fifty ended in another state."}, "notes": ["A learned potential took the relaxation's first steps, and DFT finished it. No distortion of lower symmetry was looked for, except any that an order of spins or orbitals brings, so the crystal may be unstable against one.", "The hull is built from a list of measured and predicted phases of these elements, in the same method. Most of those were relaxed by a learned potential and then loosely by DFT, which in a few left the potential's cell as it was.", "Without spin–orbit coupling, which lowers free atoms of Tl, Pb, Bi and Po, the cohesive energy is too high.", "The states at the Fermi level are averaged over about 0.1 eV.", "A label such as Tl1 counts that element's sites, in the structure's order.", "The formation energy is relative to fcc Ca, hcp Tl and fcc Pb.", "Our list of phases has no other structure of this formula, so none was compared."], "structure": {"cell": {"a": 4.887, "c": 13.779}, "sites": [["Ca", "2g", 0, 0, 0.329], ["Tl", "2e", 0, 0.5, 0.5], ["Tl", "2h", 0.5, 0.5, 0.3299], ["Tl", "4i", 0, 0.5, 0.155], ["Pb", "1a", 0, 0, 0]], "relaxed_in": "r²SCAN", "before_relaxation": {"source": "a calculated one from the Alexandria database", "space_group": "P4/mmm", "cell": {"a": 4.927, "c": 13.94}, "sites": [["Ca", "2g", 0, 0, 0.327], ["Tl", "2e", 0, 0.5, 0.5], ["Tl", "2h", 0.5, 0.5, 0.3305], ["Tl", "4i", 0, 0.5, 0.1544], ["Pb", "1a", 0, 0, 0]]}}, "values": {"formation_energy_eV_per_atom": -0.162, "energy_above_hull_meV_per_atom": 61, "cohesive_energy_eV_per_atom": 2.31, "band_gap_eV": 0.0, "states_at_fermi_level_per_eV_per_atom": 0.53, "unenhanced_sommerfeld_coefficient_mJ_per_K2_per_mol_of_atoms": 1.26, "density_g_per_cm3": 9.7, "volume_Å3_per_atom": 29.92, "magnetic_order": "none", "formation_energy_with_spin_orbit_eV_per_atom": -0.195, "band_gap_with_spin_orbit_eV": 0.0, "states_at_fermi_level_with_spin_orbit_per_eV_per_atom": 0.48, "dimensions_of_bonding": 3, "is_polar": false, "nearest_neighbours_Å": {"Tl–Pb": 3.25, "Ca–Tl": 3.39, "Tl–Tl": 3.39}, "neighbours": {"Ca": "12 Tl (4 at 3.39, 4 at 3.42 and 4 at 3.46 Å) [cuboctahedron]", "Tl1": "8 Tl (4 at 3.39 and 4 at 3.46 Å) and 4 Ca at 3.39 Å [cuboctahedron]", "Tl2": "8 Tl (4 at 3.39 and 4 at 3.43 Å) and 4 Ca at 3.46 Å [cuboctahedron]", "Tl3": "2 Pb at 3.25 Å, 2 Ca at 3.42 Å and 6 Tl (2 at 3.43 and 4 at 3.46 Å)", "Pb": "8 Tl at 3.25 Å [distorted cube]"}, "lowest_mixture_of_other_formulas": [{"formula": "Tl", "share_of_atoms": 0.455}, {"formula": "CaTl3", "space_group": "Pm-3m", "share_of_atoms": 0.364, "formation_energy_eV_per_atom": -0.285, "structure_is_from": "the Materials Project"}, {"formula": "CaPb", "space_group": "P4/mmm", "share_of_atoms": 0.182, "formation_energy_eV_per_atom": -0.656, "structure_is_from": "the Materials Project"}], "energy_above_that_mixture_meV_per_atom": 61}, "notes_on_the_results": {"notes": ["The values with spin–orbit coupling rest on a further run, with no atom moved. All the others leave it out. In our tests on six compounds, our DFT code and VASP differed by 0.01 eV per atom on average in the coupling's effect on the formation energy. The coupling's change in the states at the Fermi level is only rough, above all near a band's edge, since its tetrahedra aren't corrected for the bands' curvature.", "No moments survive from a start with parallel spins."]}, "run_times": {"relaxation_and_ground_state": ["The learned potential PET-MAD, first guess at the structure, which DFT may not use (11 atoms): 15 s on 4 vCPUs (AMD EPYC).", "Our DFT code, r²SCAN single point, 4 runs (11 atoms): from 5 s (100 k-points, light settings) to 12 s (294 k-points) on 4 vCPUs (AMD EPYC), summing to 36 s.", "Our DFT code, r²SCAN relaxation (11 atoms, 128 k-points, 4 steps): 6 s on 16 vCPUs (Intel Xeon).", "Our DFT code, r²SCAN single point with band energies (11 atoms, 128 k-points, bands at 85 k-points): 8 s on 16 vCPUs (Intel Xeon).", "Our DFT code, r²SCAN single point with density of states (11 atoms, 72 k-points, 576-point k-mesh for the density of states): 10 s on 16 vCPUs (Intel Xeon).", "Our DFT code, r²SCAN+SOC single point with density of states (11 atoms, 72 k-points, 576-point k-mesh for the density of states): 17 s on 16 vCPUs (AMD EPYC).", "Together these used 14 vCPU-minutes."]}}